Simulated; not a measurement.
{"formula": "CaScPu2O8", "space_group": "P2", "property": "Bader charges", "method": {"name": "r²SCAN+U (U = 1 eV on Pu), with Bader's analysis of the density", "program": "our DFT code", "known_error": "In our tests on over 100 crystals, our DFT code's and VASP's mean charges of an element differed by 0.01 e in the median, and by about 0.3 e at most, in perchlorates, where our DFT code's match a calculation with all the electrons."}, "notes": ["Sites are numbered by element in the order of the structure's list, and are given only where an element's atoms differ by 0.05 e or more.", "A Bader charge is not an oxidation state: in a salt it's usually smaller, and in an alloy it also counts how the atoms share the space.", "Our own script averages the atoms' charges, and gives any maximum of the density on a bond between two like atoms of a non-metal or metalloid to those atoms.", "The values leave out spin–orbit coupling.", "The remaining notes are on the crystal's structure and ground state.", "r²SCAN+U can choose the wrong magnetic order, or give one to a crystal that really has none.", "With a U, an order of the f orbitals can distort a crystal far more than it really does."], "caution": "The crystal's structure or ground state is in some doubt; see the notes after the results.", "values": {"mean_charges_e": {"Ca": 1.62, "Sc": 2.16, "Pu": 2.66, "O": -1.14}, "charges_of_unlike_sites_e": {"Pu1": 2.7, "Pu2": 2.62, "O1": -1.15, "O2": -1.09, "O3": -1.17, "O4": -1.14}, "mean_basin_volumes_Å3": {"Ca": 11.4, "Sc": 8.7, "Pu": 14.7, "O": 14.4}}, "structure": {"cell": {"a": 4.819, "b": 6.983, "c": 4.897, "beta": 92.3}, "sites": [["Ca", "1a", 0, 0, 0], ["Sc", "1a", 0, 0.5, 0], ["Pu", "1d", 0.5, 0.253, 0.5], ["Pu", "1d", 0.5, 0.7465, 0.5], ["O", "2e", 0.1977, 0.7313, 0.2106], ["O", "2e", 0.2032, 0.2667, 0.2136], ["O", "2e", 0.3101, 0.4925, 0.7032], ["O", "2e", 0.3282, 0.0089, 0.6845]], "relaxed_in": "r²SCAN+U (U = 1 eV on Pu)", "starting_structure": "a calculated one from the Alexandria database"}, "ground_state": {"method": "r²SCAN+U", "program": "our DFT code", "energy_above_hull_meV_per_atom": 106, "magnetic_order": "ferromagnetic", "kind_of_order_is_decided_in_this_method": false}, "notes_on_the_results": {"notes": ["The remaining notes are on the crystal's structure and ground state.", "The crystal's structure is within 0.1 Å of space group Cmm2.", "The crystal's relaxation began in space group Cmmm with 12 atoms in the primitive cell, and didn't keep that symmetry.", "The ground state's moments on plutonium are the spins alone, without the orbital moments that spin–orbit coupling brings. The real moments on plutonium, and their order, may be quite different, or they may vanish.", "The magnetic order is undecided, since an order that lay near or below parallel spins in rougher runs has no final run on this structure."]}, "run_times": {"this_property": ["Our DFT code, r²SCAN+U single point with Bader charges (24 atoms, 120 k-points, spin-polarised): 2.2 min on 16 vCPUs (Intel Xeon)."]}}